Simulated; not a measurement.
{"formula": "Na2ZrSnSe4", "space_group": "P2/m", "property": "relaxed structure and formation energy", "method": {"name": "r²SCAN+rVV10", "program": "dft"}, "notes": ["A learned potential took the relaxation's first steps, and DFT finished it. No distortion of lower symmetry was looked for, except any that an order of spins or orbitals brings, so the crystal may be unstable against one.", "The values with spin–orbit coupling rest on a further run, with no atom moved. All the others leave it out.", "The hull is built from a list of measured and predicted phases of these elements, in the same method. Most of those were relaxed by a learned potential and then loosely by DFT, which in a few left the potential's cell as it was.", "In our tests the cohesive energies of 22 transition metals missed by 0.4 eV per atom on average, and a compound carries its elements' errors in proportion.", "A label such as Na1 counts that element's sites, in the structure's order.", "Our list of phases has no other structure of this formula, so none was compared."], "caution": "Some of these results are doubtful; see the notes after them.", "structure": {"cell": {"a": 7.119, "b": 4.013, "c": 7.214, "beta": 108.25}, "sites": [["Na", "1a", 0, 0, 0], ["Na", "1f", 0, 0.5, 0.5], ["Zr", "1e", 0.5, 0.5, 0], ["Sn", "1g", 0.5, 0, 0.5], ["Se", "2m", 0.2768, 0, 0.7745], ["Se", "2n", 0.2699, 0.5, 0.2327]], "relaxed_in": "r²SCAN+rVV10", "before_relaxation": {"source": "a calculated one from the Alexandria database", "space_group": "P2/m", "cell": {"a": 7.273, "b": 4.046, "c": 7.287, "beta": 108.17}, "sites": [["Na", "1a", 0, 0, 0], ["Na", "1f", 0, 0.5, 0.5], ["Zr", "1e", 0.5, 0.5, 0], ["Sn", "1g", 0.5, 0, 0.5], ["Se", "2m", 0.2799, 0, 0.7753], ["Se", "2n", 0.2729, 0.5, 0.2322]]}}, "values": {"formation_energy_eV_per_atom": -1.246, "energy_above_hull_meV_per_atom": 32, "cohesive_energy_eV_per_atom": 4.06, "band_gap_eV": 0.0, "states_at_fermi_level_per_eV_per_atom": 0.08, "unenhanced_sommerfeld_coefficient_mJ_per_K2_per_mol_of_atoms": 0.19, "density_g_per_cm3": 4.85, "volume_Å3_per_atom": 24.47, "magnetic_order": "none", "formation_energy_with_spin_orbit_eV_per_atom": -1.242, "band_gap_with_spin_orbit_eV": 0.0, "states_at_fermi_level_with_spin_orbit_per_eV_per_atom": 0.08, "dimensions_of_bonding": 3, "is_polar": false, "nearest_neighbours_Å": {"Zr–Se": 2.69, "Sn–Se": 2.9, "Na–Se": 2.92}, "neighbours": {"Na1": "6 Se at 2.92 Å [NaSe₆ octahedron, angles 83 to 97°]", "Na2": "6 Se (4 at 3.06 and 2 at 3.12 Å) [NaSe₆ octahedron, angles 82 to 98°]", "Zr": "6 Se (2 at 2.69 and 4 at 2.75 Å) [ZrSe₆ octahedron, angles 86 to 94°]", "Sn": "6 Se (2 at 2.90 and 4 at 2.91 Å) [SnSe₆ octahedron, angles 82 to 98°]", "Se1": "2 Zr at 2.75 Å, 1 Sn at 2.90 Å and 3 Na (1 at 2.92 and 2 at 3.06 Å)", "Se2": "1 Zr at 2.69 Å, 2 Sn at 2.91 Å and 3 Na (2 at 2.92 and 1 at 3.12 Å)"}, "lowest_mixture_of_other_formulas": [{"formula": "Na2ZrSe3", "space_group": "C2/m", "share_of_atoms": 0.75, "formation_energy_eV_per_atom": -1.544, "structure_is_from": "the Materials Project"}, {"formula": "SnSe", "space_group": "Pnma", "share_of_atoms": 0.25, "formation_energy_eV_per_atom": -0.478, "structure_is_from": "the Materials Project"}], "energy_above_that_mixture_meV_per_atom": 32}, "notes_on_the_results": {"notes": ["The states at the Fermi level are averaged over about 0.1 eV. Its bands overlap so little that this average may be what gives it most of them, so they and the Sommerfeld coefficient are only rough.", "Through its 6 Se, Na1 shares edges with 6 Na, 4 Zr and 2 Sn, and corners with 6 Sn. Through its 6 Se, Na2 shares edges with 6 Na, 2 Zr and 4 Sn, and corners with 6 Zr. Through its 6 Se, Zr shares edges with 6 Na, 2 Zr and 4 Sn, and corners with 6 Na. Through its 6 Se, Sn shares edges with 6 Na, 4 Zr and 2 Sn, and corners with 6 Na.", "The formation energy is relative to bcc Na, ω-Zr (lower in r²SCAN+rVV10 than its usual form), grey Sn and trigonal Se.", "No lower state came from starting with parallel spins.", "It has no gap, as the valence and conduction bands overlap, by at least 0.18 eV.", "With spin–orbit coupling it has no gap, as the valence and conduction bands overlap by at least 0.17 eV. Without it there is none, as they overlap by at least 0.18 eV. The two overlaps come from different k-points, so a change in them needn't all be the coupling's.", "Its bands, in r²SCAN+rVV10, touch or overlap only slightly, and that functional can close a real gap."], "on_the_method": {"known_error": "On compounds with a large volume per atom in our tests, it missed measured formation enthalpies by 0.06 eV per atom and volumes by 1.7% on average. Its competing phases and elements may have used any of our builds. Put on one zero, their energies agreed within 0.13 meV per atom in nine of ten, but about one magnetic run in fifty ended in another state."}}, "run_times": {"relaxation_and_ground_state": ["The learned potential PET-MAD, first guess at the structure, which DFT may not use (8 atoms): 14 s on 4 vCPUs (Intel Xeon).", "r²SCAN+rVV10 single point, 2 runs (8 atoms): 16 s (168 k-points, light settings) and 25 s (50 k-points, spin-polarised) on 4 vCPUs (Intel Xeon).", "r²SCAN+rVV10 single point, 3 runs (8 atoms): from 10 s to 11 s (both of those: 168 k-points, spin-polarised, light settings) on 16 vCPUs (Intel Xeon), summing to 32 s.", "r²SCAN+rVV10 relaxation (8 atoms, 200 k-points, 5 steps): 13 s on 16 vCPUs (Intel Xeon).", "r²SCAN+rVV10 single point with band energies, 3 runs (8 atoms, 240 k-points): from 9 s (bands at 10 k-points) to 30 s (bands at 1,046 k-points) on 16 vCPUs (Intel Xeon), summing to 56 s.", "r²SCAN+rVV10 single point with density of states (8 atoms, 96 k-points, 768-point k-mesh for the density of states): 13 s on 16 vCPUs (Intel Xeon).", "r²SCAN+rVV10+SOC single point with density of states (8 atoms, 96 k-points, 768-point k-mesh for the density of states): 30 s on 16 vCPUs (Intel Xeon).", "r²SCAN+rVV10+SOC single point with band energies (8 atoms, 96 k-points, bands at 11 k-points): 11 s on 16 vCPUs (Intel Xeon).", "Together these used 45 vCPU-minutes."]}}